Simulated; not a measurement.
{"formula": "FeRh3", "space_group": "I4/mmm", "property": "altermagnetism and spin splitting", "method": {"name": "r²SCAN", "program": "dft", "known_error": "Its classing of a given order agreed with a second analysis for all 137 antiferromagnets in our tests, so it is as sure as the calculated order and structure."}, "notes": ["These values belong to the calculated collinear order, which may well not be the real one, and another order would have others.", "The remaining notes are on the crystal's structure and ground state.", "r²SCAN puts the magnetic metals Cr, Fe and Co too low in energy beside many of their compounds, so one that has been made can seem unstable, most of all where that element is among its competing phases.", "r²SCAN can give a metal moments that are too large, or that the real one lacks, and can choose the wrong order."], "caution": "The crystal's structure or ground state is in some doubt; see the notes after the results.", "structure": {"cell": {"a": 3.784, "c": 7.518}, "sites": [["Fe", "2a", 0, 0, 0], ["Rh", "2b", 0, 0, 0.5], ["Rh", "4d", 0, 0.5, 0.25]], "relaxed_in": "r²SCAN", "starting_structure": "a calculated one from the Open Quantum Materials Database"}, "values": {"is_altermagnet": false, "largest_spin_moment_within_a_sphere_μB": 3.33}, "ground_state": {"method": "r²SCAN", "program": "dft", "energy_above_hull_meV_per_atom": 27, "magnetic_order": "antiferromagnetic"}, "notes_on_the_results": {"notes": ["In the calculated order, spins are opposed in 1/4 of the Fe–Fe pairs at 3.78 Å and in 1/4 at 4.61 Å. The real crystal's pattern can be another.", "It isn't an altermagnet, since a translation takes one spin's atoms to the other's, which makes the two spins' bands the same at every k-point. None of the orders that were searched is one.", "The remaining notes are on the crystal's structure and ground state.", "Another structure of this formula, one from the Materials Project in space group P6_3/mmc, lies 6 meV per atom below the crystal.", "A non-collinear magnetic order, of which none was calculated, is likely to be lower."]}}